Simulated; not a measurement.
{"formula": "YAl2Si2", "space_group": "P-3m1", "property": "plasma frequency and Fermi velocity", "method": {"name": "r²SCAN", "program": "The DFT code and BoltzTraP2 26.3.1", "known_error": "In our tests on 28 metals, its plasma frequencies missed the measured ones by 13% in the median and were mostly too high, most of all in the magnets Fe and FeSn, at 1.7 and 2.6 times the measured."}, "notes": ["BoltzTraP2 interpolated the bands from 244 irreducible k-points. The sums over the Fermi surface are at 300 K, without spin–orbit coupling. The plasma frequency is Drude's, unscreened. All electrons are taken to have one mean free path λ, which isn't calculated. Correlations that make electrons heavier are left out."], "values": {"plasma_frequency_eV": 4.78, "rms_fermi_velocity_1e5_m_per_s": 7.66, "resistivity_times_mean_free_path_1e-16_ohm_m2": 17.6, "lowest_plasma_frequency_eV": 1.68, "highest_plasma_frequency_eV": 5.73, "resistivity_times_mean_free_path_along_best_axis_1e-16_ohm_m2": 12.4, "resistivity_times_mean_free_path_along_worst_axis_1e-16_ohm_m2": 105}, "structure": {"cell": {"a": 4.178, "c": 6.619}, "sites": [["Y", "1a", 0, 0, 0], ["Al", "2d", "1/3", "2/3", 0.3578], ["Si", "2d", "1/3", "2/3", 0.7385]], "relaxed_in": "r²SCAN", "starting_structure": "a measured one from the Crystallography Open Database"}, "ground_state": {"method": "r²SCAN", "program": "dft", "energy_above_hull_meV_per_atom": 0, "magnetic_order": "none"}, "notes_on_the_results": {"notes": ["The plasma frequency is 5.73 eV in the ab plane and 1.68 along c, with a root mean square of 4.78.", "The resistivity times λ is 12.4 × 10⁻¹⁶ Ω m² in the ab plane and 105 along c, with a harmonic mean of 17.6."]}, "run_times": {"this_property": ["r²SCAN single point with band energies, 3 runs (5 atoms, 450 k-points): from 6 s (bands at 94 k-points) to 8 s (bands at 244 k-points) on 4 vCPUs, summing to 20 s.", "BoltzTraP2, band interpolation and Boltzmann transport, 2 runs (5 atoms, 3 bands): 8 s (94 irreducible k-points) and 11 s (244 irreducible k-points) on 4 vCPUs (Intel Xeon).", "Together these used 2.6 vCPU-minutes."]}}